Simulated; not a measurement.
{"formula": "KBa2Ga2F11", "space_group": "I4/mmm", "property": "relaxed structure and formation energy", "method": {"name": "r²SCAN", "program": "dft", "known_error": "On oxides and halides in our tests, it missed measured formation enthalpies by 0.07 eV per atom and volumes by 1% on average. Its competing phases and elements may have used any of our builds. Put on one zero, their energies agreed within 0.13 meV per atom in nine of ten, but about one magnetic run in fifty ended in another state."}, "notes": ["A learned potential took the relaxation's first steps, and DFT finished it. No distortion of lower symmetry was looked for, except any that an order of spins or orbitals brings, so the crystal may be unstable against one.", "The hull is built from a list of measured and predicted phases of these elements, in the same method. Most of those were relaxed by a learned potential and then loosely by DFT, which in a few left the potential's cell as it was.", "A label such as F1 counts that element's sites, in the structure's order.", "The formation energy is relative to bcc K, bcc Ba, α-Ga and F₂ molecules.", "Our list of phases has no other structure of this formula, so none was compared.", "The gap of a halide in r²SCAN is typically 25 to 35% too narrow, by our tests."], "values": {"formation_energy_eV_per_atom": -3.463, "energy_above_hull_meV_per_atom": 11, "cohesive_energy_eV_per_atom": 4.73, "band_gap_eV": 7.33, "gap_is_direct": true, "least_direct_gap_eV": 7.33, "density_g_per_cm3": 4.22, "volume_Å3_per_atom": 16.3, "magnetic_order": "none", "dimensions_of_bonding": 3, "is_polar": false, "nearest_neighbours_Å": {"Ga–F": 1.86, "Ba–F": 2.78, "K–F": 2.99}, "neighbours": {"K": "8 F at 2.99 Å [distorted KF₈ cube]", "Ba": "12 F (8 at 2.78 and 4 at 2.92 Å) [BaF₁₂ cuboctahedron]", "Ga": "6 F (1 at 1.86, 4 at 1.89 and 1 at 1.93 Å) [GaF₆ octahedron, angles 86 to 94°]", "F1": "2 Ga at 1.86 Å (180° apart)", "F2": "1 Ga at 1.93 Å and 4 Ba at 2.92 Å", "F3": "1 Ga at 1.89 Å, 2 Ba at 2.78 Å and 1 K at 2.99 Å"}, "shortest_distances_of_other_pairs_Å": {"Ba–Ga": 3.52, "Ga–Ga": 3.72}, "lowest_mixture_of_other_formulas": [{"formula": "BaGaF5", "space_group": "P2_12_12_1", "share_of_atoms": 0.656, "formation_energy_eV_per_atom": -3.528, "structure_is_from": "the Materials Project"}, {"formula": "K2GaF5", "space_group": "C2/m", "share_of_atoms": 0.25, "formation_energy_eV_per_atom": -3.066, "structure_is_by_analogy": true}, {"formula": "BaF2", "space_group": "Fm-3m", "share_of_atoms": 0.094, "formation_energy_eV_per_atom": -4.183, "structure_is_from": "the Materials Project"}], "energy_above_that_mixture_meV_per_atom": 11}, "structure": {"cell": {"a": 5.84, "c": 15.295}, "sites": [["K", "2a", 0, 0, 0], ["Ba", "4d", 0, 0.5, 0.25], ["Ga", "4e", 0, 0, 0.3785], ["F", "2b", 0, 0, 0.5], ["F", "4e", 0, 0, 0.2525], ["F", "16m", 0.228, 0.228, 0.3708]], "relaxed_in": "r²SCAN", "before_relaxation": {"source": "a calculated one, made by putting other elements into a structure from the Materials Project or the Crystallography Open Database and relaxing it with the learned potential PET-OMat", "space_group": "I4/mmm", "cell": {"a": 6.01, "c": 15.415}, "sites": [["K", "2a", 0, 0, 0], ["Ba", "4d", 0, 0.5, 0.25], ["Ga", "4e", 0, 0, 0.3772], ["F", "2b", 0, 0, 0.5], ["F", "4e", 0, 0, 0.2505], ["F", "16m", 0.2259, 0.2259, 0.3696]]}}, "notes_on_the_results": {"notes": ["Through its 12 F, Ba shares faces with 4 Ba and 4 Ga, and corners with 4 Ba. Through its 6 F, Ga shares faces with 4 Ba, and a corner with 1 Ga (Ga–F–Ga 180°). That count leaves out K.", "No moments survive from a start with parallel spins.", "The band gap is direct, at Γ. The valence bands are as high at the zone-boundary point k = (0, 0, 1), to within 0.01 eV. Here k is in the reciprocal axes of the conventional cell."]}, "run_times": {"relaxation_and_ground_state": ["The learned potential PET-MAD, first guess at the structure, which DFT may not use (16 atoms): 10 s on 4 vCPUs (Intel Xeon).", "r²SCAN single point, 2 runs (16 atoms): 9 s (147 k-points) and 15 s (32 k-points, spin-polarised) on 4 vCPUs.", "r²SCAN relaxation (16 atoms, 32 k-points, 4 steps): 15 s on 4 vCPUs (Intel Xeon).", "r²SCAN single point with band energies, 2 runs (16 atoms, 32 k-points): 7 s (bands at 6 k-points) and 13 s (bands at 40 k-points) on 4 vCPUs (AMD EPYC).", "Together these used 4.6 vCPU-minutes."]}}